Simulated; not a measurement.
{"formula": "Tl5SbSe4Cl2", "space_group": "Amm2", "property": "Bader charges", "method": {"name": "r²SCAN+rVV10, with Bader's analysis of the density", "program": "our DFT code", "known_error": "In our tests on over 100 crystals, our DFT code's and VASP's mean charges of an element differed by 0.01 e in the median, and by about 0.3 e at most, in perchlorates, where our DFT code's match a calculation with all the electrons."}, "notes": ["A Bader charge is not an oxidation state: in a salt it's usually smaller, and in an alloy it also counts how the atoms share the space.", "Our own script averages the atoms' charges, and gives any maximum of the density on a bond between two like atoms of a non-metal or metalloid to those atoms.", "The values leave out spin–orbit coupling.", "The remaining notes are on the crystal's structure and ground state.", "Without spin–orbit coupling, a narrow gap in r²SCAN+rVV10 of a compound of Sb, Te, Hg or Tl can be too wide as well as too narrow."], "caution": "The crystal's structure or ground state is in some doubt; see the notes after the results.", "values": {"mean_charges_e": {"Tl": 0.61, "Sb": 1.19, "Se": -0.7, "Cl": -0.72}, "mean_basin_volumes_Å3": {"Tl": 32.7, "Sb": 21.4, "Se": 33.3, "Cl": 30.9}}, "structure": {"cell": {"a": 9.803, "b": 9.907, "c": 7.901}, "sites": [["Tl", "2a", 0, 0, 0], ["Tl", "8f", 0.2478, 0.1828, 0.4256], ["Sb", "2b", 0.5, 0, -0.0202], ["Se", "4c", 0.287, 0, 0.8084], ["Se", "4e", 0.5, 0.209, 0.1522], ["Cl", "4d", 0, 0.2822, 0.1879]], "relaxed_in": "r²SCAN+rVV10", "starting_structure": "a calculated one from the Alexandria database"}, "ground_state": {"method": "r²SCAN+rVV10", "program": "our DFT code", "energy_above_hull_meV_per_atom": 58, "magnetic_order": "none"}, "notes_on_the_results": {"notes": ["The remaining notes are on the crystal's structure and ground state.", "The crystal's relaxation moved far from the starting structure."]}, "run_times": {"this_property": ["Our DFT code, r²SCAN+rVV10 single point with Bader charges (12 atoms, 108 k-points): 65 s on 4 vCPUs (Intel Xeon)."]}}